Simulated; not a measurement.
{"material": "amorphous Ti₅₉Ta₄₁ oxide", "family": "optical oxide films and glasses", "design": {"base": "Ti", "second": "Ta", "second_percent": 41, "third": null, "third_percent": 0, "fourth": null, "fourth_percent": 0}, "nominal_atomic_percent": {"O": 68.8, "Ta": 12.79, "Ti": 18.41}, "method": "One cell of this glass, which learned potentials quenched from the melt and DFT then relaxed. One cell's values scatter about the glass's. Springs kept the hot anions from pairing. So fast a quench leaves more disorder than a real glass has, and the composition may really crystallise or unmix. VASP then calculated the cells in r²SCAN+rVV10 at one k-point, without spin. A cell counts as relaxed if no force is over 0.15 eV/Å. A learned potential proposes how the ions follow a strain or a field, and directions in which it slides are pinned. That can leave one cell's modulus a fifth too high. The moduli are Voigt's averages, an upper bound. Neighbours are counted within 1.32 times the cation's usual distance to its three nearest anions, and their means are over the cations. The mean bond length averages each kind of bond's median. The formation energy is from the elements' crystals and molecules, whose runs had their own cutoff and k-meshes, with no correction. The electrons' responses are plain r²SCAN's. The spectrum is of independent electrons on a finer mesh, with the empty bands raised by HSE06's shift. Tauc's line is fitted where α is 30,000 to 200,000 per cm, and no gap is given where it ends well below the cells' lowest transitions. The index is at 633 nm, from ε∞ in a finite field, with that spectrum's dispersion.", "check_against_measurements": {"summary": "Against measurements on dense films and bulk glasses of oxides and oxynitrides, this method's mean error, and its root-mean-square error in a change, were: density 1% low and 5% (45 cases); Young's modulus 18% low and 21% (29 cases); index 1% high and 3% (34 cases); dielectric constant κ 3% low and 37% (76 cases); Tauc gap 13% low and 23% (31 cases, and 1 with no value). Over amorphous materials of all sorts, they were 1% high and 2% for 50 bond lengths, and 1% high and 13% for 53 coordination numbers. No formation energy or thermal conductivity was compared.", "properties": {"density": {"bar": "met", "least_change_taken_as_resolved": "12%"}, "Young's modulus": {"bar": "missed, with an error in a change of 21% (23% among films), against a bar of 11% and 64% for predicting no change", "least_change_taken_as_resolved": "26%"}, "refractive index": {"bar": "missed, with an error in a change of 4.1% among films, against a bar of 3.5% and 19% for predicting no change", "least_change_taken_as_resolved": "7%"}, "dielectric constant κ": {"bar": "missed, with an error in a change of 37% (45% among films), against a bar of 15% and 90% for predicting no change", "least_change_taken_as_resolved": "57%"}, "Tauc gap": {"bar": "missed, with an error in a change of 23%, against a bar of 9% and 39% for predicting no change", "least_change_taken_as_resolved": "26%"}, "mean bond length": {"bar": "missed, with an error in a change of 2.7% among films, against a bar of 2% and 22% for predicting no change", "least_change_taken_as_resolved": "4%"}, "mean coordination number": {"bar": "missed, with an error in a change of 13% (15% among films), against a bar of 10% and 69% for predicting no change", "least_change_taken_as_resolved": "17%"}}}, "atoms_in_the_cell": {"O": 71, "Ta": 14, "Ti": 18}, "density_g_per_cm3": 5.856, "youngs_modulus_gpa": 104.196, "mean_coordination": 5.719, "mean_bond_length_angstrom": 1.948, "formation_energy_ev_per_atom": -3.165, "static_dielectric_constant": 26.4, "refractive_index": 2.283, "tauc_gap_ev": 4.251, "bulk_modulus_gpa": 73.133, "shear_modulus_gpa": 41.264, "electronic_dielectric_constant": 4.942, "hse06_gap_between_levels_at_gamma_ev": 4.214, "failures": [], "structure_from_the_learned_potential": {"cubic_cell_side_angstrom": 10.929, "positions_angstrom": {"O": [[0.213, 0.715, 5.497], [8.866, 2.718, 7.417], [7.095, 4.107, 3.904], [3.375, 5.174, 6.017], [7.096, 10.113, 1.999], [4.269, 6.429, 10.557], [3.915, 1.086, 9.638], [8.232, 7.707, 2.952], [8.421, 2.982, 1.834], [6.041, 5.936, 6.999], [0.162, 1.204, 8.322], [5.487, 5.913, 4.553], [7.49, 9.501, 7.625], [6.474, 0.923, 6.13], [9.696, 0.233, 2.419], [2.387, 2.394, 4.572], [10.284, 6.554, 9.4], [10.672, 7.45, 4.099], [9.286, 8.093, 6.593], [5.801, 2.972, 0.859], [1.708, 0.741, 0.126], [6.472, 3.407, 6.24], [5.737, 2.446, 8.689], [8.532, 5.596, 7.659], [4.065, 5.814, 2.104], [9.652, 5.194, 2.946], [10.632, 2.789, 3.916], [8.664, 8.39, 10.923], [10.309, 4.002, 8.863], [2.067, 10.6, 3.619], [0.26, 9.641, 0.626], [8.352, 9.821, 4.579], [8.105, 0.739, 8.574], [8.185, 1.857, 4.317], [0.781, 1.652, 2.044], [4.872, 3.222, 3.528], [10.057, 8.999, 9.014], [4.311, 4.6, 8.522], [6.608, 10.012, 10.283], [1.893, 7.258, 2.406], [2.47, 9.669, 9.321], [4.814, 10.303, 4.837], [3.154, 2.62, 1.602], [2.881, 2.35, 7.264], [10.734, 2.316, 10.828], [3.244, 8.096, 5.488], [4.165, 8.526, 2.645], [1.341, 5.056, 4.208], [4.553, 0.246, 1.212], [1.259, 8.103, 7.498], [6.145, 1.118, 3.213], [6.289, 7.792, 0.936], [6.795, 5.4, 1.747], [6.732, 5.038, 9.795], [2.395, 3.373, 10.005], [8.72, 5.449, 0.302], [10.313, 7.072, 1.348], [0.156, 5.86, 6.769], [8.952, 4.345, 5.388], [5.994, 8.208, 6.036], [8.279, 3.182, 9.979], [7.9, 6.718, 5.272], [4.68, 10.002, 7.629], [3.952, 8.994, 0.261], [6.81, 7.458, 8.86], [9.339, 0.3, 10.475], [0.697, 3.243, 6.461], [1.04, 4.622, 1.48], [4.047, 7.339, 7.836], [1.726, 7.404, 10.831], [2.262, 10.581, 6.721]], "Ta": [[5.36, 6.089, 9.102], [7.088, 2.03, 7.545], [8.048, 0.176, 3.275], [10.088, 4.285, 6.909], [0.44, 6.089, 2.83], [3.329, 7.347, 1.075], [10.849, 7.972, 10.718], [7.981, 7.04, 1.268], [3.437, 9.384, 4.102], [2.895, 9.05, 7.678], [8.305, 9.836, 9.426], [3.777, 2.811, 8.8], [1.521, 2.997, 0.716], [1.005, 1.348, 3.914]], "Ti": [[4.822, 1.96, 1.947], [6.376, 2.432, 4.521], [10.581, 7.402, 7.694], [3.186, 10.794, 10.68], [5.758, 9.575, 0.881], [7.408, 7.551, 7.142], [7.114, 5.116, 5.549], [8.84, 5.052, 9.435], [7.434, 3.851, 0.639], [9.058, 8.019, 4.594], [5.388, 5.004, 2.952], [2.091, 4.047, 5.439], [9.091, 3.581, 3.517], [9.668, 1.987, 9.308], [5.941, 9.995, 6.461], [10.754, 0.448, 0.801], [1.266, 1.196, 6.95], [4.443, 6.652, 6.088]]}}, "structure_relaxed_by_dft": {"cubic_cell_side_angstrom": 10.871, "positions_angstrom": {"O": [[0.018, 0.62, 5.53], [8.763, 2.811, 7.434], [6.992, 4.001, 3.855], [3.365, 4.984, 5.975], [7.202, 10.177, 1.913], [4.278, 6.403, 10.488], [3.828, 0.996, 9.408], [8.243, 7.729, 2.954], [8.445, 2.922, 1.873], [6.043, 5.906, 6.958], [0.23, 1.29, 8.24], [5.412, 5.813, 4.486], [7.385, 9.498, 7.539], [6.274, 0.918, 6.101], [9.857, 0.285, 2.631], [2.192, 1.997, 4.565], [10.345, 6.513, 9.429], [10.688, 7.459, 4.123], [9.224, 8.13, 6.55], [5.764, 3.195, 1.198], [1.731, 0.761, 0.162], [6.42, 3.407, 6.244], [5.744, 2.382, 8.732], [8.624, 5.753, 7.711], [4.071, 5.771, 2.07], [9.747, 5.173, 3.027], [10.493, 2.71, 3.986], [8.674, 8.348, 10.844], [10.325, 4.0, 8.78], [1.787, 10.298, 3.504], [0.249, 9.669, 0.648], [8.23, 9.795, 4.581], [8.169, 0.745, 8.446], [8.089, 1.843, 4.398], [0.807, 1.824, 2.029], [4.694, 3.152, 3.687], [10.009, 8.955, 8.952], [4.381, 4.537, 8.456], [6.61, 10.024, 10.213], [2.083, 7.438, 2.67], [2.329, 9.554, 9.31], [4.428, 10.087, 4.777], [3.157, 2.713, 1.587], [2.939, 2.341, 7.063], [10.729, 2.372, 10.743], [3.122, 7.828, 5.393], [4.308, 8.576, 2.511], [1.472, 4.913, 4.07], [4.561, 0.334, 1.122], [1.205, 7.948, 7.493], [6.08, 1.073, 3.247], [6.313, 7.795, 0.915], [6.848, 5.436, 1.802], [6.789, 5.073, 9.793], [2.402, 3.33, 9.876], [8.787, 5.396, 0.376], [10.313, 7.106, 1.409], [0.111, 5.865, 6.6], [8.826, 4.356, 5.395], [5.891, 8.142, 5.952], [8.293, 3.178, 10.005], [7.86, 6.702, 5.243], [4.565, 9.881, 7.564], [4.023, 8.976, 0.15], [6.747, 7.483, 8.797], [9.328, 0.355, 10.409], [0.741, 3.258, 6.344], [1.124, 4.798, 1.383], [3.982, 7.236, 7.789], [1.761, 7.408, 0.077], [2.144, 10.441, 6.69]], "Ta": [[5.385, 6.063, 9.038], [7.023, 2.003, 7.496], [8.054, 0.225, 3.296], [10.077, 4.265, 6.835], [0.529, 6.115, 2.853], [3.408, 7.361, 1.07], [10.812, 8.007, 10.684], [8.012, 7.031, 1.284], [3.145, 9.031, 3.904], [2.804, 8.93, 7.674], [8.258, 9.811, 9.293], [3.757, 2.771, 8.662], [1.532, 3.11, 0.69], [0.715, 1.075, 3.828]], "Ti": [[4.745, 1.96, 2.025], [6.238, 2.369, 4.573], [10.437, 7.289, 7.671], [3.179, 10.727, 10.574], [5.791, 9.569, 0.882], [7.335, 7.588, 7.066], [6.992, 5.119, 5.457], [8.882, 5.048, 9.427], [7.481, 3.865, 0.697], [9.051, 8.005, 4.606], [5.363, 4.859, 2.851], [2.192, 3.792, 5.258], [9.03, 3.575, 3.572], [9.659, 1.992, 9.207], [5.664, 9.93, 6.238], [10.754, 0.561, 0.792], [1.263, 1.163, 6.787], [4.334, 6.514, 6.043]]}}, "run_times": ["melt and quench on the learned potential PET-MAD-S 1.6 (with VASP's single points, to correct its pressure), 2 runs (96 to 103 atoms): 7,412 to 14,691 s each on 4 vCPUs (AMD EPYC).", "r²SCAN+rVV10 relaxation in VASP, 6 runs (96 to 103 atoms): 533 to 8,308 s each on 16 vCPUs (AMD EPYC, Intel Xeon).", "r²SCAN response to a field in VASP, 4 runs (96 to 103 atoms): 867 to 3,500 s each on 16 vCPUs (AMD EPYC, Intel Xeon).", "r²SCAN+rVV10 force constants in VASP, 4 runs (96 to 103 atoms): 612 to 958 s each on 16 vCPUs (AMD EPYC).", "r²SCAN+rVV10 elastic constants in VASP, 6 runs (96 to 103 atoms): 899 to 1,619 s each on 16 vCPUs (AMD EPYC, Intel Xeon).", "HSE06 levels in VASP, 4 runs (96 to 103 atoms): 180 to 322 s each on 16 vCPUs (AMD EPYC, Intel Xeon).", "r²SCAN optical spectrum in VASP, 4 runs (96 to 103 atoms): 924 to 1,248 s each on 16 vCPUs (AMD EPYC).", "melt and quench on the learned potential PET-MAD-S 1.6, 4 runs (96 atoms): 8,002 to 9,063 s each on 4 vCPUs (AMD EPYC)."]}